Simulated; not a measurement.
{"formula": "CaPtInSn", "space_group": "Cmc2_1", "property": "Mössbauer parameters", "of": {"nucleus": "119Sn"}, "method": {"name": "r²SCAN", "program": "dft", "known_error": "In our tests its isomer shifts missed 27 measured ones by 0.12 mm/s on average, and its splittings were typically a quarter off, and too large for tin(II)."}, "notes": ["The parameters are for atoms at rest. Velocities are for the γ ray of 23.87 keV. The splitting has the sign of eQVzz, for the excited level's tabulated quadrupole moment Q of −132 mb (Stone, IAEA, INDC(NDS)-0833, 2021).", "The isomer shift is against CaSnO₃ or SnO₂, from the density at the nucleus by a straight line that is fitted to the measured shifts of 27 sites. How well it ranks similar crystals hasn't been tested.", "Spin–orbit coupling is left out, which can move the gradients at and beside Pt, In and Sn. In our tests it moved some heavy elements' by next to nothing, and Bi's in Bi₂Se₃ by over half."], "values": {"sites": {"Sn": {"isomer_shift_mm_per_s": 1.8, "quadrupole_splitting_mm_per_s": -0.78, "Vzz_1e21_V_per_m2": 9.41, "asymmetry": 0.19, "Vzz_axis": "along b"}}}, "structure": {"cell": {"a": 4.446, "b": 10.789, "c": 7.543}, "sites": [["Ca", "4a", 0, 0.0705, 0], ["Pt", "4a", 0, 0.2109, 0.4976], ["In", "4a", 0, 0.3618, 0.2002], ["Sn", "4a", 0, 0.356, 0.7975]], "relaxed_in": "r²SCAN", "starting_structure": "a calculated one from the Open Quantum Materials Database"}, "ground_state": {"method": "r²SCAN", "program": "dft", "energy_above_hull_meV_per_atom": 0, "magnetic_order": "none"}, "notes_on_the_results": {"notes": ["By Löwdin's projections, Sn's valence shell holds 1.35 s and 2.84 p electrons, of which the p orbital along the axis of Vzz holds 0.87 electrons, and the two across it 0.99 each on average. These counts move charge from anions to cations, so they compare only between sites with like neighbours, and to about 0.03 electron. In our tests an imbalance of under 0.2 electron followed the gradient poorly. In a few test crystals an s electron was worth about +3.6 mm/s of shift, and a p electron −0.4."]}, "run_times": {"this_property": ["r²SCAN single point with electric field gradients, 2 runs (8 atoms): 22 s (1,080 k-points) and 29 s (2,240 k-points) on 16 vCPUs (AMD EPYC).", "r²SCAN single point (8 atoms, 540 k-points): 56 s on 4 vCPUs (AMD EPYC).", "Together these used 17 vCPU-minutes."]}}